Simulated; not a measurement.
{"material": "Ni₃B on GaP(110)", "family": "metallic compounds on III–V and II–VI semiconductors", "design": {"semiconductor": "GaP", "face": "(110)", "contact": "Ni3B"}, "name": "Ni₃B on GaP(110)", "semiconductor": "GaP", "semiconductor_face": "(110)", "contact": "Ni3B", "contact_structure": "relaxed from COD 8102955", "contact_space_group": "Pnma", "spin": "none, so any magnetic order is left out", "terminating_element": null, "segregated_element": null, "method": "Periodic cells of alternating semiconductor and contact, each with two interfaces and its own orientation of the contact, which takes the strain. The learned potential PET-MAD chose each cell's endings and arrangement. Our DFT code then relaxed all but the semiconductor's middle in r²SCAN (PAW, 480 eV). A barrier joins r²SCAN's Fermi level to the bulk's HSE06 band edges through the electrostatic potential in that middle, with spin–orbit coupling in the valence edge. It and the interface energy are means of the cell's two interfaces. The interface energy is against the bulk semiconductor and the strained contact, whose strain energy is the learned potential's, at the chemical potentials given, which are in the middle of any range that is left free, and against the pure element for any added atoms. That with no reservoir has each cell at the potentials that favour it least, of those that the two crystals allow. A relaxation has settled once its forces are under 0.12 eV/Å and the next step promises under 0.03 eV, or once they are under 0.35 eV/Å and two steps have gained under 0.03 eV.", "check_against_measurements": {"summary": "This method failed its comparison with measurements on such contacts. Against 47 published barriers of cleanly laid contacts on III–V crystals, nearly all pure metals and two on an antimony-covered face, it was 0.30 eV off (root mean square), and 0.19 eV too low on average. The difference between two contacts on one crystal was 0.22 eV off, which is worse than the 0.17 eV of predicting none, though the difference between two semiconductors under one metal did beat that. These compounds, the ordered alloys and interface energies are unchecked. So these values are this method's, and aren't known to be a real contact's.", "properties": {}}, "notes": ["with one cell, the barrier is that of the arrangement found, and another search could give a different one", "every interface is clean and at 0 K; the search lets the outer 3 to 4 Å of each crystal mix, which for a reactive metal can take up most or all of the contact, as that may be only 11 Å thick", "the search is short and can miss the lowest arrangement, and the barriers have no image lowering or band bending", "the k-mesh is shifted to leave out the zone's centre, so states at a band's very edge aren't sampled; a negative barrier means that the Fermi level lies in the band, and its size is rough", "VASP supplied the band edges' small steps from the k-mesh to the true extrema, and the spin–orbit shift"], "electron_barrier_eV": 1.3, "hole_barrier_eV": 0.93, "hse06_band_gap_eV": 2.23, "interface_energy_J_per_m2": 0.74, "interface_energy_with_no_reservoir_J_per_m2": 1.01, "values_are": "means over the cells", "cells_without_a_result": 0, "barrier_standard_error_eV": 0.14, "barrier_standard_error_is": "from the 0.14 eV by which such a contact's cells usually scatter", "chemical_potentials_against_the_elements_eV": {"Ga": -0.53, "P": -0.53, "Ni": -0.16, "B": -0.48}, "cells": [{"contact_face": "(011)", "contact_strains_percent": [6.0, -2.0], "area_angstrom2": 42.0, "formula": "B12Ga26Ni45P26", "electron_barrier_eV": 1.3, "hole_barrier_eV": 0.93, "interface_energy_J_per_m2": 0.74, "rough_electron_barriers_at_the_semiconductors_upper_and_lower_faces_from_the_field_in_its_middle_eV": [1.24, 1.36], "k_mesh": [6, 4, 1], "largest_force_eV_per_angstrom": 0.041, "relaxation_settled": true, "thickest_mixed_layer_angstrom": 0.7, "contact_atoms": 57, "contact_atoms_over_3.6_angstrom_from_the_semiconductors": 32, "structure_from_the_learned_potential": {"lattice_angstrom": [[0.0, 5.45, 0.0], [-7.707, 0.0, 0.0], [3.215, -2.578, 37.528]], "species": ["B", "B", "Ni", "Ni", "Ni", "Ni", "B", "B", "Ni", "Ni", "Ni", "Ni", "Ni", "Ni", "Ni", "Ni", "Ga", "Ga", "P", "P", "Ni", "P", "P", "Ga", "Ga", "Ga", "Ga", "P", "P", "Ga", "P", "Ga", "P", "Ga", "P", "Ga", "P", "Ga", "P", "Ga", "P", "Ga", "P", "Ga", "P", "Ga", "P", "Ga", "P", "Ga", "P", "Ga", "P", "Ga", "P", "Ga", "P", "P", "P", "Ga", "Ga", "Ga", "Ga", "P", "P", "P", "P", "Ga", "Ga", "Ni", "Ni", "Ni", "Ni", "Ni", "Ni", "Ni", "Ni", "B", "B", "Ni", "Ni", "Ni", "Ni", "B", "B", "Ni", "Ni", "Ni", "Ni", "Ni", "Ni", "Ni", "Ni", "B", "B", "Ni", "Ni", "Ni", "Ni", "B", "B", "Ni", "Ni", "Ni", "Ni", "Ni", "Ni", "Ni", "Ni"], "cartesian_positions_angstrom": [[-1.5, 2.236, -15.951], [-5.361, 0.879, -15.929], [-7.483, 1.222, -15.541], [-3.632, 1.885, -15.547], [-2.283, 3.829, -14.976], [-6.14, 4.716, -14.953], [-4.469, 3.564, -14.731], [-0.649, 5.017, -14.691], [-5.679, 2.027, -14.24], [-1.794, 1.208, -14.19], [-3.902, 5.406, -13.876], [-0.108, 3.145, -13.764], [-7.407, 0.444, -13.098], [-3.561, 2.701, -13.085], [-1.786, 4.585, -12.697], [-5.64, 4.07, -12.653], [-5.102, 1.063, -12.188], [-1.547, 1.959, -11.958], [-3.692, 4.41, -11.728], [-7.615, 4.325, -11.586], [-6.88, 2.313, -11.482], [-5.845, 1.421, -9.694], [-1.899, 1.394, -9.648], [-3.845, 5.518, -9.592], [-0.003, 5.45, -9.497], [-1.919, 2.754, -7.725], [-5.763, 2.737, -7.718], [-3.851, 4.102, -7.714], [-7.694, 4.063, -7.638], [-3.849, 0.003, -5.773], [-5.769, 1.364, -5.788], [0.003, 0.017, -5.758], [-1.931, 1.37, -5.796], [-1.927, 2.725, -3.854], [-3.854, 4.088, -3.854], [-5.781, 2.725, -3.854], [0.0, 4.088, -3.854], [0.0, 0.0, -1.927], [-1.927, 1.362, -1.927], [-3.854, 0.0, -1.927], [-5.781, 1.362, -1.927], [-5.781, 2.725, 0.0], [0.0, 4.088, 0.0], [-1.927, 2.725, 0.0], [-3.854, 4.088, 0.0], [-3.854, 0.0, 1.927], [-5.781, 1.362, 1.927], [0.0, 0.0, 1.927], [-1.927, 1.362, 1.927], [-1.927, 2.725, 3.854], [-3.854, 4.088, 3.854], [-5.781, 2.725, 3.854], [0.0, 4.088, 3.854], [-0.0, -0.002, 5.776], [-1.925, 1.354, 5.78], [-3.861, 0.014, 5.759], [-5.79, 1.367, 5.793], [-3.851, 4.059, 7.644], [-0.022, 4.081, 7.706], [-5.793, 2.752, 7.72], [-1.934, 2.722, 7.703], [-3.822, 5.423, 9.519], [-0.022, 5.486, 9.58], [-5.757, 1.31, 9.594], [-1.951, 1.404, 9.652], [-3.743, 4.389, 11.655], [-7.554, 4.547, 11.745], [-5.832, 1.689, 11.913], [-2.156, 2.16, 11.922], [-5.626, 4.098, 12.636], [-1.802, 4.694, 12.635], [-0.031, 2.79, 13.019], [-3.885, 0.61, 13.056], [-7.297, 5.64, 13.678], [-3.478, 3.266, 13.746], [-1.764, 1.324, 14.119], [-5.621, 2.093, 14.182], [-2.918, 5.161, 14.638], [-6.788, 3.709, 14.635], [-5.131, 4.87, 14.898], [-1.26, 3.998, 14.893], [-7.648, 2.039, 15.476], [-3.781, 1.37, 15.487], [-2.055, 2.393, 15.863], [-5.913, 1.023, 15.893], [-7.162, 4.897, 16.197], [-3.306, 3.974, 16.198], [-5.536, 2.942, 16.505], [-1.681, 0.479, 16.486], [-4.888, 5.626, 17.412], [-1.037, 3.243, 17.398], [-3.257, 2.1, 17.708], [-7.107, 1.324, 17.705], [-4.463, 3.706, 18.072], [-0.608, 5.159, 18.061], [-2.771, 4.818, 18.421], [-6.625, 4.045, 18.425], [-5.282, 2.098, 19.048], [-1.426, 1.321, 19.02], [-3.597, 0.98, 19.386], [-7.44, 2.434, 19.394], [-4.796, 4.814, 19.759], [-0.941, 4.052, 19.749], [-3.16, 2.896, 20.062], [-7.016, 0.513, 20.051], [-2.517, 5.661, 20.938], [-6.372, 3.195, 20.982], [-0.897, 2.167, 21.232], [-4.737, 1.242, 21.274]]}, "structure_relaxed_in_r2scan": {"lattice_angstrom": [[0.0, 5.45, 0.0], [-7.707, 0.0, 0.0], [3.181, -2.572, 37.508]], "species": ["B", "B", "Ni", "Ni", "Ni", "Ni", "B", "B", "Ni", "Ni", "Ni", "Ni", "Ni", "Ni", "Ni", "Ni", "Ga", "Ga", "P", "P", "Ni", "P", "P", "Ga", "Ga", "Ga", "Ga", "P", "P", "Ga", "P", "Ga", "P", "Ga", "P", "Ga", "P", "Ga", "P", "Ga", "P", "Ga", "P", "Ga", "P", "Ga", "P", "Ga", "P", "Ga", "P", "Ga", "P", "Ga", "P", "Ga", "P", "P", "P", "Ga", "Ga", "Ga", "Ga", "P", "P", "P", "P", "Ga", "Ga", "Ni", "Ni", "Ni", "Ni", "Ni", "Ni", "Ni", "Ni", "B", "B", "Ni", "Ni", "Ni", "Ni", "B", "B", "Ni", "Ni", "Ni", "Ni", "Ni", "Ni", "Ni", "Ni", "B", "B", "Ni", "Ni", "Ni", "Ni", "B", "B", "Ni", "Ni", "Ni", "Ni", "Ni", "Ni", "Ni", "Ni"], "cartesian_positions_angstrom": [[-1.486, 2.226, -15.936], [-5.346, 0.885, -15.908], [-7.472, 1.21, -15.534], [-3.625, 1.893, -15.541], [-2.277, 3.814, -14.98], [-6.134, 4.718, -14.962], [-4.464, 3.57, -14.719], [-0.657, 5.016, -14.686], [-5.674, 2.037, -14.238], [-1.778, 1.221, -14.178], [-3.89, 5.427, -13.905], [-0.101, 3.141, -13.787], [-7.382, 0.429, -13.108], [-3.529, 2.722, -13.087], [-1.773, 4.59, -12.723], [-5.624, 4.078, -12.692], [-5.069, 1.07, -12.204], [-1.514, 1.977, -11.944], [-3.688, 4.43, -11.742], [-7.609, 4.318, -11.597], [-6.847, 2.319, -11.52], [-5.876, 1.426, -9.696], [-1.92, 1.372, -9.652], [-3.878, 5.521, -9.592], [-0.018, 5.44, -9.502], [-1.935, 2.743, -7.734], [-5.781, 2.73, -7.722], [-3.868, 4.098, -7.718], [-7.712, 4.06, -7.64], [-3.856, 0.0, -5.778], [-5.776, 1.364, -5.788], [-0.005, 0.017, -5.761], [-1.939, 1.37, -5.796], [-1.927, 2.725, -3.854], [-3.854, 4.088, -3.854], [-5.781, 2.725, -3.854], [0.0, 4.088, -3.854], [0.0, 0.0, -1.927], [-1.927, 1.362, -1.927], [-3.854, 0.0, -1.927], [-5.781, 1.362, -1.927], [-5.781, 2.725, 0.0], [0.0, 4.088, 0.0], [-1.927, 2.725, 0.0], [-3.854, 4.088, 0.0], [-3.854, 0.0, 1.927], [-5.781, 1.362, 1.927], [0.0, 0.0, 1.927], [-1.927, 1.362, 1.927], [-1.927, 2.725, 3.854], [-3.854, 4.088, 3.854], [-5.781, 2.725, 3.854], [0.0, 4.088, 3.854], [0.002, -0.004, 5.781], [-1.921, 1.357, 5.786], [-3.857, 0.014, 5.761], [-5.787, 1.369, 5.799], [-3.843, 4.061, 7.648], [-0.014, 4.077, 7.712], [-5.782, 2.746, 7.733], [-1.928, 2.715, 7.719], [-3.816, 5.413, 9.534], [-0.009, 5.487, 9.584], [-5.746, 1.312, 9.613], [-1.944, 1.394, 9.67], [-3.726, 4.348, 11.66], [-7.554, 4.564, 11.764], [-5.833, 1.708, 11.927], [-2.159, 2.155, 11.935], [-5.624, 4.112, 12.67], [-1.803, 4.702, 12.668], [-0.031, 2.814, 13.028], [-3.896, 0.582, 13.057], [-7.283, 5.68, 13.678], [-3.469, 3.255, 13.774], [-1.757, 1.318, 14.12], [-5.613, 2.097, 14.192], [-2.904, 5.158, 14.636], [-6.772, 3.721, 14.641], [-5.124, 4.884, 14.911], [-1.245, 3.994, 14.902], [-7.641, 2.051, 15.478], [-3.77, 1.364, 15.487], [-2.05, 2.39, 15.847], [-5.907, 1.038, 15.888], [-7.157, 4.911, 16.195], [-3.297, 3.976, 16.197], [-5.529, 2.956, 16.504], [-1.674, 0.475, 16.488], [-4.886, 5.642, 17.413], [-1.04, 3.241, 17.396], [-3.26, 2.111, 17.703], [-7.11, 1.329, 17.697], [-4.465, 3.713, 18.074], [-0.606, 5.162, 18.068], [-2.778, 4.824, 18.417], [-6.633, 4.04, 18.415], [-5.289, 2.112, 19.044], [-1.434, 1.32, 19.011], [-3.615, 0.984, 19.364], [-7.452, 2.435, 19.378], [-4.809, 4.818, 19.752], [-0.949, 4.049, 19.744], [-3.168, 2.907, 20.056], [-7.031, 0.504, 20.036], [-2.541, 5.669, 20.917], [-6.397, 3.19, 20.98], [-0.924, 2.165, 21.215], [-4.761, 1.245, 21.258]]}}], "notes_on_the_results": {"notes": ["the search could add or remove atoms at the chemical potentials given, as if from a reservoir, and the interface energy includes what that gained; had the two crystals been their only source, with pure elements left over, the same cells would give 1.01 J/m², or less if those elements reacted in turn"]}, "run_times": ["structure search with the learned potential PET-MAD, 4 runs (109 to 293 atoms): 848 to 2,155 s each on 16 vCPUs (AMD EPYC).", "r²SCAN relaxation in our DFT code (109 atoms): 119 s on 16 vCPUs (AMD EPYC).", "r²SCAN single point in our DFT code (109 atoms): 575 s on 16 vCPUs (AMD EPYC)."]}